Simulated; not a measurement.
{"formula": "NH4CuPO4·H2O", "space_group": "Pmn2_1", "property": "effective masses", "method": {"name": "r²SCAN+rVV10 without spin–orbit coupling or phonons, as the bare bands' conductivity masses, averaged over each edge's carriers at 300 K", "program": "The DFT code and BoltzTraP2 26.3.1"}, "notes": ["The layers lie in the ac plane.", "A carrier's mass is the harmonic mean over directions.", "The distance to the next band is the least at one k-point, among the states within 0.1 eV of the edge.", "A density-of-states mass is that of one band with both spins which would hold as many carriers.", "The moments are held in their order, which a real crystal may have lost at 300 K. Another order, even of nearly the same energy, can halve or double a heavy mass.", "Values are capped at 50 mₑ. A heavier mass is only rough, and the interpolation's noise can make it far too light.", "Coordinates of k are in the reciprocal axes of the conventional cell.", "The remaining notes are on the crystal's structure and ground state.", "A real form can lie above another if it is made at high pressure or temperature. DFT can also misrank two forms, as r²SCAN puts rutile above anatase, and hcp Co above bcc.", "r²SCAN binds monovalent Cu in oxides too weakly against divalent Cu and the metal, by about 0.1 eV for each Cu atom in our test against measurement. So it makes Cu₂O unstable against CuO and Cu, though the real one is stable.", "Without a U, the gap in r²SCAN+rVV10 of a compound with moments on an open d shell can be several times too narrow.", "r²SCAN+rVV10 can choose the wrong magnetic order, or give one to a crystal that really has none."], "caution": "Some of these results are doubtful; see the notes after them.", "structure": {"cell": {"a": 5.692, "b": 8.659, "c": 4.694}, "sites": [["N", "2a", 0, 0.0334, 0], ["H", "2a", 0, 0.9648, 0.1841], ["H", "2a", 0, 0.964, 0.8181], ["H", "4b", 0.1371, 0.3249, 0.4772], ["H", "4b", 0.1484, 0.1007, 0.9983], ["Cu", "2a", 0, 0.4737, 0.9075], ["P", "2a", 0, 0.6929, 0.4616], ["O", "2a", 0, 0.3112, 0.6016], ["O", "2a", 0, 0.6558, 0.1417], ["O", "2a", 0, 0.8699, 0.4936], ["O", "4b", 0.2191, 0.624, 0.6115]], "relaxed_in": "r²SCAN+rVV10", "starting_structure": "a measured one from the Crystallography Open Database"}, "values": {"electron_mass_mₑ": 4.7, "electron_masses_by_direction_mₑ": {"along a": 2.1, "along c": 6.5, "along b": "over 50"}, "electron_mass_within_layers_mₑ": 3.1, "electron_density_of_states_mass_mₑ": 6.1, "effective_density_of_conduction_states_at_300_K_per_cm3": 3.8e+20, "conduction_bottom_at": "near k = (0, 0.5, 0.38)", "distance_to_the_next_conduction_band_of_its_spin_eV": 0.0, "distance_to_the_conduction_bottom_of_the_other_spin_eV": 3.05, "hole_mass_mₑ": 2.0, "hole_masses_by_direction_mₑ": {"along a": 0.77, "along c": 5.4, "along b": "over 50"}, "hole_mass_within_layers_mₑ": 1.4, "hole_density_of_states_mass_mₑ": 2.9, "effective_density_of_valence_states_at_300_K_per_cm3": 1.2e+20, "valence_top_at": "zone-boundary point k = (0, 0.5, 0)", "distance_to_the_next_valence_band_of_its_spin_eV": 0.59, "distance_to_the_valence_top_of_the_other_spin_eV": 0.57}, "ground_state": {"method": "r²SCAN+rVV10", "program": "dft", "energy_above_hull_meV_per_atom": 19, "magnetic_order": "ferromagnetic", "kind_of_order_is_decided_in_this_method": false}, "notes_on_the_results": {"notes": ["Electrons, whose edge lies at a point near k = (0, 0.5, 0.38): 2.07 mₑ along a, 6.51 along c and 370 along b, with a harmonic mean of 4.70. Within the layers the mass runs from 2.07 mₑ along a to 6.51 along c, with a harmonic mean of 3.14. Their density-of-states mass, that of one band with both spins which would hold as many carriers as all their valleys do, is 6.09 mₑ. At the edge's own wavevector, the next band of its spin lies 0.06 eV higher. Among the states within 0.1 eV of the edge, that vertical distance falls to zero. The other spin's edge lies about 3.05 eV higher.", "Holes, whose edge lies at the zone-boundary point k = (0, 0.5, 0): 0.77 mₑ along a, 5.42 along c and 2700 along b, with a harmonic mean of 2.02. Within the layers the mass runs from 0.77 mₑ along a to 5.42 along c, with a harmonic mean of 1.35. Their density-of-states mass, that of one band with both spins which would hold as many carriers as all their valleys do, is 2.86 mₑ. At the edge's own wavevector, the next band of its spin lies 0.81 eV lower. Among the states within 0.1 eV of the edge, that vertical distance falls to about 0.59 eV. The other spin's edge lies about 0.57 eV lower.", "The gap of these bands, 0.34 eV, is well under HSE06's, 3.07, but HSE06 can overstate the gaps of such compounds, so either may be the nearer.", "The remaining notes are on the crystal's structure and ground state.", "Another structure of this formula, one from the Materials Project in space group P2_1/c, lies 19 meV per atom below the crystal.", "The magnetic order is undecided, since the lowest states are too close to rank with confidence."], "on_the_method": {"known_error": "We have no test on magnets or on bands as narrow as its electrons', whose masses depend strongly on the functional, and whose real carriers often hop as small polarons."}}, "run_times": {"this_property": ["r²SCAN+rVV10 single point with band energies, 5 runs (28 atoms, 168 k-points, spin-polarised): from 30 s (bands at 54 k-points) to 56 s (bands at 320 k-points) on 16 vCPUs (AMD EPYC), summing to 3.6 min.", "BoltzTraP2, band interpolation and Boltzmann transport (28 atoms, 4 bands, 450 irreducible k-points): 5 s on 4 vCPUs (AMD EPYC).", "Together these used 58 vCPU-minutes."]}}